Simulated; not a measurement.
{"formula": "Co2Fe3W(PO4)6", "space_group": "R3", "property": "effective masses", "method": {"name": "r²SCAN+U without spin–orbit coupling or phonons, as the bare bands' conductivity masses, averaged over each edge's carriers at 300 K", "program": "The DFT code and BoltzTraP2 26.3.1"}, "notes": ["A carrier's mass is the harmonic mean over directions.", "The distance to the next band is the least at one k-point, among the states within 0.1 eV of the edge.", "The masses are averaged over magnetic domains.", "A density-of-states mass is that of one band with both spins which would hold as many carriers.", "Spin–orbit coupling on its heavy atoms can change the masses markedly.", "The moments are held in their order, which a real crystal may have lost at 300 K. Another order, even of nearly the same energy, can halve or double a heavy mass.", "Values are capped at 50 mₑ. A heavier mass is only rough, and the interpolation's noise can make it far too light.", "These masses can depend strongly on the U, and with the same U two codes differed by a quarter in one of our tests. Real carriers in such a crystal may hop as small polarons, which are left out.", "Coordinates of k are in the reciprocal axes of the conventional cell.", "The remaining notes are on the crystal's structure and ground state.", "The gap in r²SCAN+U may be too narrow, but a U on Mo or W can also open a gap in a crystal that is really a metal.", "The magnetic orders were compared without spin–orbit coupling, which is strong on W, and can change which is lowest.", "r²SCAN+U can choose the wrong magnetic order, or give one to a crystal that really has none."], "caution": "Some of these results are doubtful; see the notes after them.", "structure": {"cell": {"a": 8.596, "c": 20.581}, "sites": [["Co", "3a", 0, 0, -0.0024], ["Co", "3a", 0, 0, 0.4952], ["Fe", "3a", 0, 0, 0.1394], ["Fe", "3a", 0, 0, 0.3503], ["Fe", "3a", 0, 0, 0.6386], ["W", "3a", 0, 0, 0.8506], ["P", "9b", 0.0046, 0.7093, 0.2439], ["P", "9b", 0.0351, 0.3671, 0.4093], ["O", "9b", -0.0012, 0.8016, 0.3055], ["O", "9b", 0.0088, 0.1987, 0.8054], ["O", "9b", 0.0129, 0.833, 0.916], ["O", "9b", 0.0187, 0.1834, 0.4207], ["O", "9b", 0.1408, 0.6747, 0.8495], ["O", "9b", 0.1437, 0.466, 0.3507], ["O", "9b", 0.1676, 0.4839, 0.7364], ["O", "9b", 0.1676, 0.6829, 0.2367]], "relaxed_in": "r²SCAN+U (U = 2.3 eV on Co, 2.5 eV on Fe and 3 eV on W)", "starting_structure": "a calculated one from the Materials Project"}, "values": {"electron_mass_mₑ": 23, "electron_masses_by_direction_mₑ": {"in the ab plane": 28, "along c": 17}, "electron_density_of_states_mass_mₑ": 14, "effective_density_of_conduction_states_at_300_K_per_cm3": 1.3e+21, "conduction_bottom_at": "Γ", "distance_to_the_next_conduction_band_of_its_spin_eV": 0.0, "distance_to_the_conduction_bottom_of_the_other_spin_eV": 0.21, "hole_mass_mₑ": "over 50", "hole_masses_by_direction_mₑ": {"in the ab plane": "over 50", "along c": "over 50"}, "hole_density_of_states_mass_mₑ": 17, "effective_density_of_valence_states_at_300_K_per_cm3": 1.7e+21, "valence_top_at": "zone-boundary point k = (0, 0.5, 1)", "distance_to_the_next_valence_band_of_its_spin_eV": 0.9, "distance_to_the_valence_top_of_the_other_spin_eV": 0.83}, "ground_state": {"method": "r²SCAN+U", "program": "dft", "energy_above_hull_meV_per_atom": 25, "magnetic_order": "ferrimagnetic"}, "notes_on_the_results": {"notes": ["The conduction band comes within 0.02 eV of its bottom at the zone-boundary point k = (0, 0.5, 1) too.", "Two bands of one spin meet at the conduction bottom, to within 5 meV.", "The valence band comes within 0.02 eV of its top at the zone-boundary point k = (0, 0.5, 1) too.", "Holes, whose edge lies at the zone-boundary point k = (0, 0.5, 1): 110 mₑ in the ab plane and 2000 along c, with a harmonic mean of 160. Their band comes within 0.02 eV of that edge at the zone-boundary point k = (0, 0.5, 1), where the gap counts as direct. Their density-of-states mass, that of one band with both spins which would hold as many carriers as all their valleys do, is 16.6 mₑ. At the edge's own wavevector, the next band of its spin lies 1.06 eV lower. Among the states within 0.1 eV of the edge, that vertical distance falls to about 0.90 eV. The other spin's edge lies about 0.83 eV lower.", "HSE06 puts a band edge in another valley, so the masses may differ from these.", "The remaining notes are on the crystal's structure and ground state.", "The ground state's band edges weren't searched for again with spin–orbit coupling, so its gap with that may be too wide."], "on_the_method": {"known_error": "We have no test on magnets or on bands as narrow as its electrons' and holes', whose masses depend strongly on the functional and the U, and whose real carriers often hop as small polarons."}}, "run_times": {"this_property": ["r²SCAN+U single point with band energies, 5 runs (36 atoms, 90 k-points, spin-polarised): from 75 s (bands at 2 k-points) to 6.9 min (bands at 320 k-points) on 16 vCPUs (AMD EPYC), summing to 21 min.", "BoltzTraP2, band interpolation and Boltzmann transport (36 atoms, 12 bands, 329 irreducible k-points): 4 s on 4 vCPUs (Intel Xeon).", "Together these used 5.6 vCPU-hours."]}}